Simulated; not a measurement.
{"formula": "VNiRuGe", "space_group": "I-4m2", "property": "relaxed structure and formation energy", "method": {"name": "r²SCAN", "program": "dft", "known_error": "On magnetic metals in our tests, it missed measured formation enthalpies by 0.08 eV per atom and volumes by 2% on average. Its competing phases and elements may have used any of our builds. Put on one zero, their energies agreed within 0.13 meV per atom in nine of ten, but about one magnetic run in fifty ended in another state."}, "notes": ["A learned potential took the relaxation's first steps, and DFT finished it. No distortion of lower symmetry was looked for, except any that an order of spins or orbitals brings, so the crystal may be unstable against one.", "The hull is built from a list of measured and predicted phases of these elements, in the same method. Most of those were relaxed by a learned potential and then loosely by DFT, which in a few left the potential's cell as it was.", "In our tests the cohesive energies of 22 transition metals missed by 0.4 eV per atom on average, and a compound carries its elements' errors in proportion.", "The states at the Fermi level are averaged over about 0.1 eV.", "Our list of phases has no other structure of this formula, so none was compared.", "r²SCAN can give a metal moments that are too large, or that the real one lacks, and can choose the wrong order."], "structure": {"cell": {"a": 3.803, "c": 7.029}, "sites": [["V", "2a", 0, 0, 0], ["Ni", "2c", 0, 0.5, 0.25], ["Ru", "2d", 0, 0.5, 0.75], ["Ge", "2b", 0, 0, 0.5]], "relaxed_in": "r²SCAN", "before_relaxation": {"source": "a calculated one from the Alexandria database", "space_group": "I-4m2", "cell": {"a": 3.804, "c": 7.208}, "sites": [["V", "2a", 0, 0, 0], ["Ni", "2c", 0, 0.5, 0.25], ["Ru", "2d", 0, 0.5, 0.75], ["Ge", "2b", 0, 0, 0.5]]}}, "values": {"formation_energy_eV_per_atom": -0.315, "energy_above_hull_meV_per_atom": 61, "cohesive_energy_eV_per_atom": 5.19, "band_gap_eV": 0.0, "states_at_fermi_level_per_eV_per_atom": 0.29, "unenhanced_sommerfeld_coefficient_mJ_per_K2_per_mol_of_atoms": 0.68, "density_g_per_cm3": 9.26, "volume_Å3_per_atom": 12.71, "magnetic_order": "ferromagnetic", "kind_of_order_is_decided_in_this_method": true, "net_moment_μB_per_formula_unit": 0.95, "dimensions_of_bonding": 3, "is_polar": false, "nearest_neighbours_Å": {"Ni–Ge": 2.59, "V–Ni": 2.59, "V–Ru": 2.59}, "neighbours": {"V": "4 Ni at 2.59 Å, 4 Ru at 2.59 Å and 4 Ge at 2.69 Å [cuboctahedron]", "Ni": "4 V at 2.59 Å, 4 Ge at 2.59 Å and 4 Ru at 2.69 Å [cuboctahedron]", "Ru": "4 V at 2.59 Å, 4 Ge at 2.59 Å and 4 Ni at 2.69 Å [cuboctahedron]", "Ge": "4 Ni at 2.59 Å, 4 Ru at 2.59 Å and 4 V at 2.69 Å [cuboctahedron]"}, "shortest_distances_of_other_pairs_Å": {"V–V": 3.8, "Ni–Ni": 3.8, "Ru–Ru": 3.8, "Ge–Ge": 3.8}, "lowest_mixture_of_other_formulas": [{"formula": "Ru2VGe", "space_group": "Fm-3m", "share_of_atoms": 0.5, "formation_energy_eV_per_atom": -0.42, "structure_is_from": "the Materials Project"}, {"formula": "VNiGe", "space_group": "Pnma", "share_of_atoms": 0.3, "formation_energy_eV_per_atom": -0.398, "structure_is_from": "the Materials Project"}, {"formula": "Ni3Ge", "space_group": "Pm-3m", "share_of_atoms": 0.1, "formation_energy_eV_per_atom": -0.244, "structure_is_from": "the Materials Project"}, {"formula": "VNi3", "space_group": "I4/mmm", "share_of_atoms": 0.1, "formation_energy_eV_per_atom": -0.223, "structure_is_from": "the Materials Project"}], "energy_above_that_mixture_meV_per_atom": 61}, "notes_on_the_results": {"notes": ["The formation energy is relative to bcc V, ferromagnetic fcc Ni, hcp Ru and diamond Ge.", "Its electrons could fill whole bands, but these overlap the next by at least 0.87 eV."]}, "run_times": {"relaxation_and_ground_state": ["The learned potential PET-OMat, first guess at the structure, which DFT may not use (4 atoms): 9 s on 4 vCPUs (AMD EPYC).", "r²SCAN single point, 9 runs: from 7 s (4 atoms, 600 k-points, light settings) to 34 s (8 atoms, 300 k-points, spin-polarised, light settings) on 4 vCPUs (AMD EPYC), summing to 2.8 min.", "r²SCAN single point, 6 runs (spin-polarised): from 17 s (16 atoms, 150 k-points, light settings) to 65 s (16 atoms, 1,200 k-points) on 16 vCPUs (AMD EPYC), summing to 3.4 min.", "r²SCAN relaxation (4 atoms, 800 k-points, spin-polarised, 5 steps): 20 s on 4 vCPUs (AMD EPYC).", "r²SCAN relaxation, 4 runs (spin-polarised): from 20 s (8 atoms, 400 k-points, 5 steps) to 27 s (16 atoms, 192 k-points, 5 steps) on 16 vCPUs (AMD EPYC), summing to 96 s.", "r²SCAN single point with band energies (4 atoms, 4,800 k-points, bands at 336 k-points, spin-polarised): 17 s on 16 vCPUs (AMD EPYC).", "Together these used 97 vCPU-minutes."]}}